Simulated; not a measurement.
{"formula": "BaAsH", "space_group": "P2_1/m", "property": "spin–orbit splittings at the band edges", "method": {"name": "r²SCAN with spin–orbit coupling", "program": "dft", "known_error": "In our tests on 11 semiconductors with no atom heavier than tellurium, r²SCAN's split-off energies were typically 5% under the measured ones (in Carrier and Wei, arXiv:cond-mat/0403409), while its gaps are usually too narrow, and its spin splittings have had only one test against measurement (Sakano et al., arXiv:1205.3005)."}, "notes": ["The bands, and so the gap, were made self-consistent with spin–orbit coupling, with no atom moved.", "The crystal has an inversion, which with time reversal keeps every level twofold, so no band's spins are split.", "Coordinates of k are in the reciprocal axes of the conventional cell."], "caution": "The crystal's structure or ground state is in some doubt; see the notes after the results.", "values": {"r²SCAN_gap_without_the_coupling_eV": 0.8, "r²SCAN_gap_with_the_coupling_eV": 0.69, "valence_top_at": "Γ", "conduction_bottom_at": "near k = (0.5, 0.44, 0)", "valence_spin_splitting_meV": 0, "valence_spin_splitting_coefficient_α_eV_Å": 0, "conduction_spin_splitting_meV": 0, "conduction_spin_splitting_coefficient_α_eV_Å": 0}, "structure": {"cell": {"a": 4.606, "b": 5.006, "c": 6.798, "beta": 97.1}, "sites": [["Ba", "2e", 0.2441, 0.25, 0.2532], ["As", "2e", 0.2596, 0.25, 0.7573], ["H", "2e", 0.9719, 0.25, 0.6142]], "relaxed_in": "r²SCAN+rVV10", "starting_structure": "a calculated one from the Alexandria database"}, "ground_state": {"method": "r²SCAN+rVV10", "program": "dft", "energy_above_hull_meV_per_atom": 0, "magnetic_order": "none"}, "notes_on_the_results": {"notes": ["Without the coupling, neither edge is a threefold level that lies clear of the other bands, so no split-off energy is given.", "The remaining notes are on the crystal's structure and ground state.", "At its size, the gap in r²SCAN+rVV10 is typically 20 to 40% too narrow, by our tests, and can be under half the real one."]}, "run_times": {"this_property": ["r²SCAN single point, 2 runs (6 atoms): 4 s (60 k-points) and 7 s (240 k-points) on 4 vCPUs (Intel Xeon).", "r²SCAN single point with band energies (6 atoms, 144 k-points, bands at 252 k-points): 7 s on 16 vCPUs (Intel Xeon).", "r²SCAN single point with band energies, 2 runs (6 atoms, 144 k-points): 9 s (bands at 31 k-points) and 12 s (bands at 17 k-points) on 4 vCPUs (Intel Xeon).", "r²SCAN+SOC single point with band energies (6 atoms, 90 k-points, with a search for the band edges over many further k-points): 9 s on 16 vCPUs (Intel Xeon).", "Together these used 6.4 vCPU-minutes."]}}